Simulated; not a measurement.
{"formula": "Sc5SiS4", "space_group": "I4/m", "property": "Bader charges", "method": {"name": "r²SCAN, with Bader's analysis of the density", "program": "our DFT code", "known_error": "In our tests on over 100 crystals, our DFT code's and VASP's mean charges of an element differed by 0.01 e in the median, and by about 0.3 e at most, in perchlorates, where our DFT code's match a calculation with all the electrons."}, "notes": ["A Bader charge is not an oxidation state: in a salt it's usually smaller, and in an alloy it also counts how the atoms share the space.", "Our own script averages the atoms' charges, and gives any maximum of the density on a bond between two like atoms of a non-metal or metalloid to those atoms.", "Electrons between the atoms, as in an electride, count as an atom's unless the density has a maximum there."], "structure": {"cell": {"a": 8.34, "c": 5.26}, "sites": [["Sc", "2a", 0, 0, 0], ["Sc", "8h", 0.2035, 0.4022, 0], ["Si", "2b", 0, 0, 0.5], ["S", "8h", 0.0995, 0.6981, 0]], "relaxed_in": "r²SCAN", "starting_structure": "a calculated one from the Alexandria database"}, "values": {"mean_charges_e": {"Sc": 1.63, "Si": -1.96, "S": -1.55}, "mean_basin_volumes_Å3": {"Sc": 10.9, "Si": 28.2, "S": 25.1}}, "ground_state": {"method": "r²SCAN", "program": "our DFT code", "energy_above_hull_meV_per_atom": 2, "magnetic_order": "none"}, "run_times": {"this_property": ["Our DFT code, r²SCAN single point with Bader charges (10 atoms, 500 k-points): 14 s on 4 vCPUs (AMD EPYC)."]}}